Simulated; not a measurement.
{"material": "amorphous Ge₄₉S₃₇Se₁₄", "family": "infrared chalcogenide glasses", "design": {"base": "Ge", "second": "S", "second_percent": 37, "third": "Se", "third_percent": 14, "fourth": null, "fourth_percent": 0}, "nominal_atomic_percent": {"Ge": 49.0, "S": 37.0, "Se": 14.0}, "method": "One cell of this glass, which learned potentials quenched from the melt and DFT then relaxed. One cell's values scatter about the glass's. The melts were cooled under a load, which was chosen to bring six trial glasses near their measured densities. So fast a quench leaves more disorder than a real glass has, and the composition may really crystallise or unmix. VASP then calculated the cells in r²SCAN+rVV10 at one k-point, without spin. A cell counts as relaxed if no force is over 0.15 eV/Å. A learned potential proposes how the ions follow a strain or a field, and directions in which it slides are pinned. That can leave one cell's modulus a fifth too high. The moduli are Voigt's averages, an upper bound. Neighbours are counted within 0.4 Å of the sum of their covalent radii but not across four-membered rings, and their means are over the atoms. The mean bond length averages each kind of bond's median. The formation energy is from the elements' crystals and molecules, whose runs had their own cutoff and k-meshes, with no correction. The electrons' responses are plain r²SCAN's. The spectrum is of independent electrons on a finer mesh, with the empty bands raised by HSE06's shift. Tauc's line is fitted where α is 100,000 to 400,000 per cm. The index is at 1550 nm, from that spectrum alone. The index leaves out the defects' absorption, below the Tauc gap or under 0.25 eV in r²SCAN. A nearly gapless cell's index can be a fifth from the others'.", "check_against_measurements": {"summary": "Against measurements on chalcogenide films and glasses, this method's mean error, and its root-mean-square error in a change, were: density 3% low and 4% (32 cases, and 1 with no value); Young's modulus 14% low and 20% (32 cases); index 7% high and 11% (18 cases); dielectric constant κ 4% high and 24% (8 cases, and 2 with no value); Tauc gap 22% low and 29% (27 cases). Over amorphous materials of all sorts, they were 1% high and 2% for 50 bond lengths, and 1% high and 13% for 53 coordination numbers. Between like materials the Tauc gap did no better than predicting no change. There were too few cases to judge dielectric constant κ. No formation energy or thermal conductivity was compared.", "properties": {"density": {"bar": "met", "least_change_taken_as_resolved": "10%"}, "Young's modulus": {"bar": "missed, with an error in a change of 20%, against a bar of 13% and 44% for predicting no change", "least_change_taken_as_resolved": "22%"}, "refractive index": {"bar": "missed, with an error in a change of 11%, against a bar of 3.5% and 22% for predicting no change", "least_change_taken_as_resolved": "13%"}, "mean bond length": {"bar": "missed, with an error in a change of 2.7% among films, against a bar of 2% and 22% for predicting no change", "least_change_taken_as_resolved": "4%"}, "mean coordination number": {"bar": "missed, with an error in a change of 13% (15% among films), against a bar of 10% and 69% for predicting no change", "least_change_taken_as_resolved": "17%"}}, "failed": {"Tauc gap, between like materials": "an error in a change of 29%, against a bar of 9% and 24% for predicting no change"}}, "atoms_in_the_cell": {"Ge": 49, "S": 37, "Se": 14}, "density_g_per_cm3": 3.902, "youngs_modulus_gpa": 32.331, "mean_coordination": 3.02, "mean_bond_length_angstrom": 2.397, "formation_energy_ev_per_atom": -0.145, "static_dielectric_constant": 16.609, "refractive_index": 3.195, "tauc_gap_ev": 0.925, "bulk_modulus_gpa": 24.734, "shear_modulus_gpa": 12.608, "electronic_dielectric_constant": 9.27, "hse06_gap_between_levels_at_gamma_ev": 0.965, "failures": [], "structure_from_the_learned_potential": {"cubic_cell_side_angstrom": 13.554, "positions_angstrom": {"Ge": [[3.991, 8.587, 0.073], [5.195, 7.845, 6.836], [6.732, 7.517, 9.923], [3.621, 12.578, 2.129], [4.397, 3.873, 7.424], [1.002, 3.235, 7.138], [4.559, 10.604, 3.528], [1.06, 10.824, 0.298], [12.827, 10.58, 10.77], [0.518, 7.622, 12.125], [2.074, 6.78, 6.884], [0.603, 3.704, 13.361], [10.596, 7.06, 3.971], [7.815, 4.752, 2.755], [5.714, 11.875, 7.317], [3.008, 2.374, 2.531], [3.664, 8.458, 2.523], [4.984, 5.909, 10.868], [7.338, 8.743, 1.523], [5.855, 2.361, 10.731], [9.23, 1.176, 11.046], [1.869, 0.007, 8.029], [10.025, 12.741, 12.328], [9.056, 11.663, 3.903], [10.884, 3.379, 0.77], [9.619, 1.781, 6.057], [8.823, 13.376, 0.934], [2.627, 12.867, 11.642], [1.249, 10.27, 7.415], [4.616, 6.148, 2.895], [10.957, 3.399, 4.706], [13.156, 6.633, 8.967], [11.788, 2.369, 8.774], [13.248, 0.564, 1.901], [13.157, 8.741, 0.682], [8.084, 1.751, 2.434], [4.374, 3.866, 13.388], [7.993, 0.728, 8.93], [0.087, 3.567, 4.19], [8.19, 10.649, 9.907], [9.961, 8.861, 10.185], [0.157, 8.571, 4.207], [10.823, 7.051, 1.396], [12.216, 9.99, 7.373], [8.296, 0.336, 4.538], [4.89, 1.668, 5.261], [10.678, 10.296, 5.286], [2.881, 6.829, 12.157], [6.927, 10.836, 2.726]], "S": [[6.161, 8.728, 13.137], [1.9, 9.178, 5.407], [10.362, 2.228, 2.759], [9.432, 8.787, 0.893], [5.89, 4.228, 9.42], [7.969, 11.776, 11.747], [1.248, 12.059, 2.209], [5.838, 0.482, 9.569], [12.283, 10.161, 3.645], [11.231, 9.547, 11.928], [12.627, 6.833, 5.084], [11.877, 11.567, 9.035], [13.478, 1.27, 4.032], [10.655, 2.908, 10.572], [6.157, 9.712, 9.761], [6.19, 13.261, 5.366], [2.464, 4.078, 3.724], [10.308, 12.128, 2.128], [2.568, 5.204, 0.283], [3.198, 0.609, 3.894], [2.711, 12.079, 9.475], [5.987, 5.254, 12.853], [3.503, 1.522, 7.233], [0.881, 9.095, 10.392], [1.295, 7.974, 2.296], [11.06, 0.728, 7.465], [1.635, 1.749, 0.86], [3.548, 7.972, 8.318], [2.419, 4.665, 8.367], [7.585, 2.352, 12.115], [9.366, 8.487, 5.162], [6.845, 7.048, 3.003], [9.325, 5.214, 1.017], [11.195, 8.1, 8.392], [6.739, 12.399, 1.15], [3.191, 10.754, 12.976], [5.009, 2.625, 1.554]], "Se": [[3.668, 2.468, 11.621], [8.269, 12.03, 7.846], [4.266, 6.162, 5.443], [9.25, 5.185, 4.834], [7.222, 6.96, 7.647], [7.896, 2.613, 7.474], [12.252, 4.456, 7.67], [8.796, 7.01, 11.024], [0.884, 12.447, 6.251], [12.613, 5.958, 11.243], [0.089, 12.399, 12.174], [12.911, 4.517, 1.812], [0.593, 1.717, 9.279], [5.78, 9.87, 5.658]]}}, "structure_relaxed_by_dft": {"cubic_cell_side_angstrom": 13.554, "positions_angstrom": {"Ge": [[3.872, 8.701, 0.108], [5.241, 7.873, 6.836], [6.557, 7.47, 9.976], [3.561, 12.689, 2.116], [4.571, 3.771, 7.516], [1.138, 3.213, 7.131], [4.493, 10.687, 3.52], [1.032, 10.912, 0.295], [12.759, 10.572, 10.786], [0.463, 7.674, 12.293], [2.178, 6.685, 6.871], [0.57, 3.717, 13.348], [10.592, 7.001, 3.977], [7.717, 4.745, 2.703], [5.742, 11.877, 7.337], [3.038, 2.493, 2.526], [3.59, 8.516, 2.555], [4.679, 5.805, 10.592], [7.263, 8.751, 1.534], [5.924, 2.318, 10.727], [9.296, 1.115, 11.06], [2.0, 13.523, 8.055], [10.045, 12.643, 12.362], [9.029, 11.613, 3.856], [10.85, 3.433, 0.719], [9.72, 1.677, 5.972], [8.825, 13.372, 0.948], [2.546, 12.909, 11.639], [1.194, 10.187, 7.425], [4.551, 6.165, 2.859], [10.931, 3.375, 4.627], [13.207, 6.612, 9.106], [11.871, 2.324, 8.714], [13.226, 0.667, 1.89], [13.034, 8.877, 0.737], [8.038, 1.737, 2.377], [4.323, 3.93, 13.302], [8.036, 0.659, 8.947], [0.058, 3.619, 4.245], [8.168, 10.584, 9.914], [9.888, 8.788, 10.18], [0.141, 8.575, 4.274], [10.773, 7.061, 1.374], [12.14, 9.954, 7.373], [8.326, 0.299, 4.474], [5.001, 1.694, 5.223], [10.599, 10.276, 5.31], [2.821, 6.958, 12.153], [6.871, 10.844, 2.703]], "S": [[6.056, 8.705, 13.177], [1.946, 9.114, 5.427], [10.352, 2.242, 2.673], [9.376, 8.816, 0.925], [6.169, 4.042, 9.341], [7.995, 11.684, 11.787], [1.166, 12.169, 2.207], [5.899, 0.379, 9.63], [12.307, 10.212, 3.766], [11.144, 9.546, 11.926], [12.628, 6.818, 5.13], [11.891, 11.575, 9.016], [13.476, 1.304, 4.061], [10.731, 2.848, 10.511], [6.109, 9.73, 9.76], [6.234, 13.247, 5.349], [2.44, 4.186, 3.722], [10.317, 12.074, 2.105], [2.504, 5.224, 0.258], [3.224, 0.716, 3.896], [2.78, 12.017, 9.498], [5.844, 5.328, 12.653], [3.613, 1.48, 7.271], [0.85, 9.101, 10.515], [1.206, 8.012, 2.319], [11.251, 0.682, 7.347], [1.685, 1.811, 0.865], [3.556, 8.042, 8.272], [2.551, 4.641, 8.4], [7.651, 2.32, 12.14], [9.349, 8.416, 5.18], [6.82, 7.082, 3.032], [9.277, 5.268, 0.98], [11.165, 8.047, 8.421], [6.684, 12.417, 1.127], [3.244, 10.963, 13.066], [5.022, 2.742, 1.499]], "Se": [[3.702, 2.423, 11.568], [8.314, 11.992, 7.859], [4.351, 6.142, 5.451], [9.173, 5.135, 4.777], [7.234, 7.0, 7.694], [8.03, 2.507, 7.415], [12.374, 4.435, 7.704], [8.673, 7.011, 11.075], [1.163, 12.364, 6.227], [12.567, 5.973, 11.363], [13.543, 12.431, 12.142], [12.874, 4.512, 1.834], [0.705, 1.706, 9.271], [5.814, 9.886, 5.648]]}}, "run_times": ["melt and quench on a learned NEP in LAMMPS, and an anneal on PET-MAD-S 1.6, 6 runs (100 atoms): 1,280 to 1,646 s each on 4 vCPUs (AMD EPYC).", "r²SCAN+rVV10 relaxation in VASP, 6 runs (100 atoms): 372 to 916 s each on 16 vCPUs (AMD EPYC, Intel Xeon).", "r²SCAN response to a field in VASP, 4 runs (100 atoms): 1,405 to 1,769 s each on 16 vCPUs (AMD EPYC, Intel Xeon).", "r²SCAN+rVV10 force constants in VASP, 4 runs (100 atoms): 434 to 777 s each on 16 vCPUs (AMD EPYC, Intel Xeon).", "r²SCAN+rVV10 elastic constants in VASP, 6 runs (100 atoms): 632 to 1,196 s each on 16 vCPUs (AMD EPYC, Intel Xeon).", "HSE06 levels in VASP, 4 runs (100 atoms): 108 to 190 s each on 16 vCPUs (AMD EPYC, Intel Xeon).", "r²SCAN optical spectrum in VASP, 4 runs (100 atoms): 344 to 736 s each on 16 vCPUs (AMD EPYC, Intel Xeon)."]}